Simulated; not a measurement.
{"formula": "Y6ZnGe2S14", "space_group": "P3", "property": "infrared spectrum", "method": {"name": "r²SCAN, from the harmonic vibrations at Γ and the Born charges", "program": "dft", "known_error": "In our tests of r²SCAN on 200 measured infrared and Raman lines of 41 crystals, half of the frequencies were within 1.6% and nine in ten within 7%, soft ones worst, but no intensity was compared with a measurement."}, "notes": ["By symmetry, the optical modes are 22A + 22E, seen in both Raman and infrared spectra.", "Only a few kinds of bond are examined in naming a mode's motion, so it may also stretch others.", "The lines are at their harmonic, transverse frequencies. Stability away from Γ wasn't calculated. Intensities are areas, averaged over directions and for a mole of the formula as it's written. A relative one has the largest as 100. Brackets give the direction of the field that is absorbed. Only the main shares of the kinetic energy are given.", "The remaining notes are on the crystal's structure and ground state.", "The gap in r²SCAN is typically 20 to 30% too narrow, by our tests."], "caution": "Some of these results are doubtful; see the notes after them.", "values": {"infrared_active_lines": 44, "strongest_line_cm-1": 156, "its_intensity_km_per_mol": 1545, "total_intensity_km_per_mol": 11317, "highest_polar_longitudinal_frequency_cm-1": 434, "lines": [{"frequency_cm-1": 56, "symmetry": "A (∥ c)", "relative_intensity": 1, "raman_active": true, "kinetic_energy": "Y 78%, S 22%"}, {"frequency_cm-1": 60, "symmetry": "A (∥ c)", "relative_intensity": 3, "raman_active": true, "kinetic_energy": "Zn 79%"}, {"frequency_cm-1": 83, "symmetry": "E (⊥ c)", "relative_intensity": 2, "raman_active": true, "kinetic_energy": "Y 46%, S 28%"}, {"frequency_cm-1": 96, "symmetry": "E (⊥ c)", "relative_intensity": 3, "raman_active": true, "kinetic_energy": "Y 62%, S 17%"}, {"frequency_cm-1": 101, "symmetry": "E (⊥ c)", "relative_intensity": 0, "raman_active": true, "kinetic_energy": "Y 72%"}, {"frequency_cm-1": 105, "symmetry": "A (∥ c)", "relative_intensity": 0, "raman_active": true, "kinetic_energy": "Y 82%"}, {"frequency_cm-1": 108, "symmetry": "A (∥ c)", "relative_intensity": 0, "raman_active": true, "kinetic_energy": "Y 48%, Ge 23%, S 22%"}, {"frequency_cm-1": 110, "symmetry": "E (⊥ c)", "relative_intensity": 1, "raman_active": true, "kinetic_energy": "Y 51%, Ge 19%, S 18%"}, {"frequency_cm-1": 120, "symmetry": "E (⊥ c)", "relative_intensity": 7, "raman_active": true, "kinetic_energy": "Ge 37%, Y 29%, S 28%"}, {"frequency_cm-1": 124, "symmetry": "E (⊥ c)", "relative_intensity": 0, "raman_active": true, "kinetic_energy": "Y 78%, S 15%"}, {"frequency_cm-1": 131, "symmetry": "E (⊥ c)", "relative_intensity": 0, "raman_active": true, "kinetic_energy": "Y 48%, Ge 27%, S 23%"}, {"frequency_cm-1": 142, "symmetry": "A (∥ c)", "relative_intensity": 6, "raman_active": true, "kinetic_energy": "S 64%, Ge 27%"}, {"frequency_cm-1": 144, "symmetry": "E (⊥ c)", "relative_intensity": 38, "raman_active": true, "kinetic_energy": "S 73%, Y 22%"}, {"frequency_cm-1": 156, "symmetry": "A (∥ c)", "relative_intensity": 100, "raman_active": true, "kinetic_energy": "S 45%, Y 45%"}, {"frequency_cm-1": 157, "symmetry": "E (⊥ c)", "relative_intensity": 2, "raman_active": true, "kinetic_energy": "S 53%, Y 41%"}, {"frequency_cm-1": 162, "symmetry": "A (∥ c)", "relative_intensity": 6, "raman_active": true, "kinetic_energy": "Y 82%"}, {"frequency_cm-1": 183, "symmetry": "A (∥ c)", "relative_intensity": 8, "raman_active": true, "kinetic_energy": "Y 51%, S 28%, Ge 19%"}, {"frequency_cm-1": 193, "symmetry": "E (⊥ c)", "relative_intensity": 3, "raman_active": true, "kinetic_energy": "S 66%, Y 16%, Zn 16%"}, {"frequency_cm-1": 193, "symmetry": "A (∥ c)", "relative_intensity": 0, "raman_active": true, "kinetic_energy": "Y 60%, S 38%"}, {"frequency_cm-1": 196, "symmetry": "A (∥ c)", "relative_intensity": 0, "raman_active": true, "kinetic_energy": "S 92%"}, {"frequency_cm-1": 199, "symmetry": "E (⊥ c)", "relative_intensity": 86, "raman_active": true, "kinetic_energy": "S 79%, Y 19%"}, {"frequency_cm-1": 205, "symmetry": "E (⊥ c)", "relative_intensity": 73, "raman_active": true, "kinetic_energy": "S 82%"}, {"frequency_cm-1": 210, "symmetry": "A (∥ c)", "relative_intensity": 1, "raman_active": true, "kinetic_energy": "S 85%"}, {"frequency_cm-1": 216, "symmetry": "A (∥ c)", "relative_intensity": 16, "raman_active": true, "kinetic_energy": "S 68%, Y 28%"}, {"frequency_cm-1": 216, "symmetry": "E (⊥ c)", "relative_intensity": 19, "raman_active": true, "kinetic_energy": "S 89%"}, {"frequency_cm-1": 227, "symmetry": "E (⊥ c)", "relative_intensity": 1, "raman_active": true, "kinetic_energy": "S 92%"}, {"frequency_cm-1": 230, "symmetry": "E (⊥ c)", "relative_intensity": 1, "raman_active": true, "kinetic_energy": "S 91%"}, {"frequency_cm-1": 243, "symmetry": "A (∥ c)", "relative_intensity": 23, "raman_active": true, "kinetic_energy": "S 82%"}, {"frequency_cm-1": 250, "symmetry": "E (⊥ c)", "relative_intensity": 35, "raman_active": true, "kinetic_energy": "S 91%"}, {"frequency_cm-1": 260, "symmetry": "A (∥ c)", "relative_intensity": 7, "raman_active": true, "kinetic_energy": "S 83%"}, {"frequency_cm-1": 260, "symmetry": "A (∥ c)", "relative_intensity": 0, "raman_active": true, "kinetic_energy": "S 87%"}, {"frequency_cm-1": 266, "symmetry": "A (∥ c)", "relative_intensity": 28, "raman_active": true, "kinetic_energy": "S 86%"}, {"frequency_cm-1": 267, "symmetry": "E (⊥ c)", "relative_intensity": 76, "raman_active": true, "kinetic_energy": "S 87%"}, {"frequency_cm-1": 274, "symmetry": "E (⊥ c)", "relative_intensity": 39, "raman_active": true, "kinetic_energy": "S 87%"}, {"frequency_cm-1": 280, "symmetry": "A (∥ c)", "relative_intensity": 6, "raman_active": true, "kinetic_energy": "S 93%"}, {"frequency_cm-1": 298, "symmetry": "A (∥ c)", "relative_intensity": 0, "raman_active": true, "kinetic_energy": "S 94%"}, {"frequency_cm-1": 304, "symmetry": "E (⊥ c)", "relative_intensity": 8, "raman_active": true, "kinetic_energy": "S 94%"}, {"frequency_cm-1": 310, "symmetry": "E (⊥ c)", "relative_intensity": 51, "raman_active": true, "kinetic_energy": "S 95%"}, {"frequency_cm-1": 369, "symmetry": "A (∥ c)", "relative_intensity": 2, "raman_active": true, "kinetic_energy": "S 99%", "motion": "stretches Ge–S"}, {"frequency_cm-1": 370, "symmetry": "A (∥ c)", "relative_intensity": 2, "raman_active": true, "kinetic_energy": "S 99%", "motion": "stretches Ge–S"}, {"frequency_cm-1": 387, "symmetry": "E (⊥ c)", "relative_intensity": 42, "raman_active": true, "kinetic_energy": "S 72%, Ge 28%", "motion": "stretches Ge–S"}, {"frequency_cm-1": 401, "symmetry": "E (⊥ c)", "relative_intensity": 2, "raman_active": true, "kinetic_energy": "S 70%, Ge 29%", "motion": "stretches Ge–S"}, {"frequency_cm-1": 420, "symmetry": "A (∥ c)", "relative_intensity": 14, "raman_active": true, "kinetic_energy": "S 72%, Ge 28%", "motion": "stretches Ge–S"}, {"frequency_cm-1": 422, "symmetry": "A (∥ c)", "relative_intensity": 16, "raman_active": true, "kinetic_energy": "S 71%, Ge 28%", "motion": "stretches Ge–S"}]}, "structure": {"cell": {"a": 9.746, "c": 5.917}, "sites": [["Y", "3d", 0.1428, 0.3592, 0], ["Y", "3d", 0.3591, 0.2178, 0.5086], ["Zn", "1a", 0, 0, 0.2921], ["Ge", "1b", "1/3", "2/3", 0.4222], ["Ge", "1c", "2/3", "1/3", 0.9335], ["S", "1b", "1/3", "2/3", 0.7943], ["S", "1c", "2/3", "1/3", 0.3043], ["S", "3d", 0.1015, 0.251, 0.5592], ["S", "3d", 0.0963, 0.5727, 0.2647], ["S", "3d", 0.2483, 0.1457, 0.0785], ["S", "3d", 0.5227, 0.0965, 0.7744]], "relaxed_in": "r²SCAN", "starting_structure": "a calculated one from the Materials Project"}, "ground_state": {"method": "r²SCAN", "program": "dft", "energy_above_hull_meV_per_atom": 11, "magnetic_order": "none"}, "notes_on_the_results": {"notes": ["The second strongest line, at 199 cm⁻¹, is 86% as strong as the strongest, so a small error could make them change places.", "The Born charges, as means over directions and each element's atoms, are 3.99 for Y, 2.43 for Zn, 2.94 for Ge and −2.30 for S. A line's dipole needn't follow from the mean Born charges, since their principal values run from −3.30 to −1.62 for S."]}, "run_times": {"this_property": ["r²SCAN DFPT Γ-point phonons, permittivity and Born charges with their ground state (23 atoms, 36 k-points, further k-points of its own for the field's response): 83 s on 16 vCPUs (AMD EPYC)."]}}